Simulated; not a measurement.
{"formula": "Sc3Zr13", "space_group": "Amm2", "property": "relaxed structure and formation energy", "method": {"name": "r²SCAN", "program": "dft", "known_error": "On alloys and other crystals with few anions or none in our tests, it missed measured formation enthalpies by 0.05 eV per atom and volumes by 1.5% on average. Its competing phases and elements may have used any of our builds. Put on one zero, their energies agreed within 0.13 meV per atom in nine of ten, but about one magnetic run in fifty ended in another state."}, "notes": ["A learned potential took the relaxation's first steps, and DFT finished it. No distortion of lower symmetry was looked for, except any that an order of spins or orbitals brings, so the crystal may be unstable against one.", "The hull is built from a list of measured and predicted phases of these elements, in the same method. Most of those were relaxed by a learned potential and then loosely by DFT, which in a few left the potential's cell as it was.", "In our tests the cohesive energies of 22 transition metals missed by 0.4 eV per atom on average, and a compound carries its elements' errors in proportion.", "The states at the Fermi level are averaged over about 0.1 eV.", "A label such as Sc1 counts that element's sites, in the structure's order.", "The formation energy is relative to hcp Sc (ferromagnetic in r²SCAN, unlike the real metal; the moments lower that metal by about 40 meV per Sc atom) and ω-Zr (lower in r²SCAN than its usual form).", "Our list of phases has no other structure of this formula, so none was compared."], "structure": {"cell": {"a": 6.509, "b": 10.275, "c": 11.289}, "sites": [["Sc", "2a", 0, 0, 0], ["Sc", "4c", 0.2496, 0, 0.2488], ["Zr", "2a", 0, 0, 0.5011], ["Zr", "2b", 0.5, 0, 0.5015], ["Zr", "2b", 0.5, 0, 0.9974], ["Zr", "4c", 0.2502, 0, 0.7509], ["Zr", "4d", 0, 0.2503, 0.334], ["Zr", "4e", 0.5, 0.2492, 0.3348], ["Zr", "8f", 0.2516, 0.2492, 0.5834]], "relaxed_in": "r²SCAN", "before_relaxation": {"source": "a calculated one from the Alexandria database", "space_group": "Amm2", "cell": {"a": 6.486, "b": 10.283, "c": 11.238}, "sites": [["Sc", "2a", 0, 0, 0], ["Sc", "4c", 0.2498, 0, 0.2496], ["Zr", "2a", 0, 0, 0.5018], ["Zr", "2b", 0.5, 0, 0.502], ["Zr", "2b", 0.5, 0, 0.9979], ["Zr", "4c", 0.2498, 0, 0.7512], ["Zr", "4d", 0, 0.2496, 0.3343], ["Zr", "4e", 0.5, 0.249, 0.3348], ["Zr", "8f", 0.2514, 0.2499, 0.584]]}}, "values": {"formation_energy_eV_per_atom": 0.003, "energy_above_hull_meV_per_atom": 21, "cohesive_energy_eV_per_atom": 5.38, "band_gap_eV": 0.0, "states_at_fermi_level_per_eV_per_atom": 0.72, "unenhanced_sommerfeld_coefficient_mJ_per_K2_per_mol_of_atoms": 1.71, "density_g_per_cm3": 5.81, "volume_Å3_per_atom": 23.59, "magnetic_order": "none", "dimensions_of_bonding": 3, "is_polar": true, "nearest_neighbours_Å": {"Zr–Zr": 3.16, "Sc–Zr": 3.18}, "neighbours": {"Sc1": "10 Zr (2 at 3.18, 4 at 3.20 and 4 at 3.25 Å) and 2 Sc at 3.24 Å [anticuboctahedron]", "Sc2": "9 Zr at 3.18 to 3.29 Å and 3 Sc (1 at 3.24, 1 at 3.25 and 1 at 3.26 Å) [anticuboctahedron]", "Zr1, Zr2, Zr6 and Zr7": "10 Zr at 3.16 to 3.28 Å and 2 Sc at 3.18 to 3.29 Å [anticuboctahedron]", "Zr3": "8 Zr (2 at 3.16, 4 at 3.19 and 2 at 3.22 Å) and 4 Sc (2 at 3.25 and 2 at 3.27 Å) [anticuboctahedron]", "Zr4": "11 Zr at 3.18 to 3.26 Å and 1 Sc at 3.25 Å [anticuboctahedron]", "Zr5": "3 Sc (1 at 3.18 and 2 at 3.19 Å) and 9 Zr at 3.18 to 3.27 Å [anticuboctahedron]"}, "lowest_mixture_of_other_formulas": [{"formula": "ScZr8", "space_group": "P6/mmm", "share_of_atoms": 0.914, "formation_energy_eV_per_atom": -0.02, "structure_is_by_analogy": true}, {"formula": "Sc", "share_of_atoms": 0.086}], "energy_above_that_mixture_meV_per_atom": 21}, "notes_on_the_results": {"notes": ["The relaxed crystal is itself among the listed phases, one from Alexandria.", "No lower state came from starting with parallel spins."]}, "run_times": {"relaxation_and_ground_state": ["The learned potential PET-MAD, first guess at the structure, which DFT may not use (16 atoms): 12 s on 4 vCPUs (AMD EPYC).", "r²SCAN single point, 2 runs (16 atoms): 22 s (96 k-points, light settings) and 29 s (24 k-points, spin-polarised) on 4 vCPUs (AMD EPYC).", "r²SCAN single point, 3 runs (16 atoms): from 15 s to 22 s (both of those: 96 k-points, spin-polarised, light settings) on 16 vCPUs (AMD EPYC), summing to 57 s.", "r²SCAN relaxation (16 atoms, 96 k-points, 5 steps): 22 s on 16 vCPUs (AMD EPYC).", "r²SCAN single point with band energies (16 atoms, 120 k-points, bands at 123 k-points): 36 s on 16 vCPUs (AMD EPYC).", "Together these used 35 vCPU-minutes."]}}